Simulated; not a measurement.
{"formula": "La4Bi2O9", "space_group": "P1", "property": "phonon spectrum", "method": {"name": "harmonic phonons by finite displacements in r²SCAN", "program": "The DFT code for the forces and phonopy 4.13 for the dynamical matrices, with our own scripts for the force constants, their interpolation and the sums", "known_error": "In our tests of r²SCAN on insulators without moments, the highest optical frequency at Γ, without any longitudinal shift, was typically 1.3% from the measured one (91 crystals) and the entropy at 298 K 1.2% (62), with nine in ten within about 6 and 4%, but one soft polar mode was 30% too low. Those tests had phonopy's usual interpolation, and not this one, which hasn't been tested against measurement. It's least sure for the softest sound waves, which it can make too stiff or too soft, and so for the displacements, above all in layers, chains or molecules."}, "notes": ["The force constants are from frozen waves at 8 distinct wavevectors, on a superlattice that is at least 11 Å across.", "The LO–TO splitting is from Born charges and ε∞ found by perturbation theory with r²SCAN.", "The optical frequencies at Γ are without the shift of the longitudinal modes.", "The sums over the modes are given whether or not the crystal survives to each temperature, and leave out anharmonicity and thermal expansion.", "An instability between the calculated wavevectors could be missed, as could a weak one to a uniform strain.", "The Debye temperature is that of a Debye spectrum with the same mean frequency, and can lie far from the usual one, which rests on the sound waves.", "Wavevectors q are in the reciprocal axes of the conventional cell.", "The vibrations are calculated without spin–orbit coupling, which can shift them with such heavy atoms.", "The remaining notes are on the crystal's structure and ground state.", "With spin–orbit coupling a gap in r²SCAN is usually too narrow, so it needn't be nearer the real one than the gap without."], "caution": "The crystal's structure or ground state is in some doubt; see the notes after the results.", "structure": {"cell": {"a": 5.815, "b": 5.842, "c": 9.325, "alpha": 108.78, "beta": 93.94, "gamma": 92.45}, "sites": [["La", "1a", 0, 0, 0], ["La", "1a", 0.0092, 0.3597, 0.723], ["La", "1a", 0.0465, 0.6783, 0.3611], ["La", "1a", 0.5638, 0.4941, 0.0176], ["Bi", "1a", 0.4609, 0.8434, 0.7441], ["Bi", "1a", 0.6219, 0.0811, 0.3179], ["O", "1a", 0.1668, 0.598, 0.5796], ["O", "1a", 0.2702, 0.1703, 0.8591], ["O", "1a", 0.2928, 0.7077, 0.9003], ["O", "1a", 0.3832, 0.7468, 0.2599], ["O", "1a", 0.7608, 0.6578, 0.844], ["O", "1a", 0.7666, 0.1747, 0.8648], ["O", "1a", 0.8241, 0.8332, 0.1748], ["O", "1a", 0.837, 0.3302, 0.2028], ["O", "1a", 0.8519, 0.0498, 0.4926]], "relaxed_in": "r²SCAN", "starting_structure": "a calculated one from the Materials Project"}, "values": {"has_imaginary_modes": false, "highest_frequency_cm-1": 604, "optical_frequencies_at_gamma_cm-1": [50, 59, 75, 84, 95, 98, 105, 115, 121, 129, 135, 141, 152, 155, 174, 178, 180, 197, 204, 210, 218, 231, 239, 271, 277, 287, 292, 295, 324, 328, 345, 350, 378, 406, 425, 432, 452, 520, 530, 543, 548, 583], "highest_longitudinal_frequency_at_gamma_cm-1": 604, "frequencies_at_zone_boundary_cm-1": {"q = (0, 0, 1/2)": [20, 31, 38, 44, 58, 80, 84, 94, 100, 111, 116, 123, 128, 132, 136, 146, 157, 169, 186, 192, 193, 206, 215, 223, 231, 240, 270, 278, 285, 294, 307, 327, 339, 352, 373, 398, 420, 428, 433, 506, 528, 538, 545, 564, 590], "q = (0, 1/2, 1/2)": [31, 52, 55, 58, 73, 76, 81, 93, 102, 106, 115, 123, 129, 136, 144, 150, 153, 170, 177, 190, 195, 215, 219, 231, 242, 268, 277, 290, 302, 307, 323, 338, 348, 362, 374, 397, 408, 427, 452, 503, 518, 532, 536, 543, 588], "q = (1/2, 0, 0)": [34, 47, 54, 62, 68, 75, 85, 91, 98, 109, 117, 128, 136, 140, 146, 153, 163, 168, 174, 180, 185, 211, 218, 221, 249, 258, 280, 289, 296, 304, 319, 335, 341, 362, 376, 402, 405, 418, 455, 498, 517, 529, 537, 552, 594], "q = (0, 1/2, 0)": [37, 50, 52, 58, 71, 80, 82, 86, 98, 110, 120, 122, 126, 139, 146, 152, 165, 166, 181, 186, 196, 212, 217, 233, 239, 262, 282, 286, 304, 312, 321, 335, 352, 362, 370, 389, 414, 429, 454, 499, 520, 527, 537, 554, 582], "q = (1/2, 1/2, 1/2)": [38, 45, 65, 72, 73, 81, 83, 88, 98, 103, 106, 110, 120, 126, 140, 147, 161, 174, 180, 193, 195, 206, 225, 238, 258, 270, 289, 306, 310, 332, 335, 357, 359, 370, 382, 396, 406, 415, 447, 477, 497, 513, 532, 555, 583], "q = (1/2, 0, 1/2)": [39, 49, 53, 65, 66, 79, 84, 91, 105, 115, 116, 120, 131, 132, 148, 153, 159, 169, 173, 183, 189, 210, 216, 221, 249, 256, 275, 289, 298, 308, 321, 332, 341, 368, 378, 394, 406, 417, 443, 512, 518, 523, 548, 552, 586], "q = (1/2, 1/2, 0)": [40, 45, 62, 66, 69, 77, 83, 90, 96, 104, 106, 114, 117, 137, 138, 154, 162, 168, 180, 191, 195, 204, 223, 228, 256, 279, 289, 308, 311, 330, 336, 352, 360, 369, 382, 396, 410, 412, 448, 483, 494, 516, 536, 550, 581]}, "dispersion_cm-1": {"(ζ, 0, 0)": {"ζ = 0": [0, 0, 0, 50, 59, 75, 87, 95, 105, 105, 115, 121, 129, 135, 142, 152, 155, 174, 180, 181, 197, 208, 210, 228, 237, 242, 272, 283, 287, 295, 313, 325, 339, 350, 376, 406, 424, 425, 450, 499, 525, 531, 544, 553, 597], "ζ = 1/4*": [22, 28, 46, 59, 67, 77, 86, 92, 96, 107, 115, 127, 133, 138, 143, 151, 160, 172, 177, 183, 190, 208, 214, 229, 242, 254, 279, 284, 292, 297, 314, 328, 340, 355, 378, 402, 416, 421, 452, 498, 521, 530, 539, 554, 595], "ζ = 1/2": [34, 47, 54, 62, 68, 75, 85, 91, 98, 109, 117, 128, 136, 140, 146, 153, 163, 168, 174, 180, 185, 211, 218, 221, 249, 258, 280, 289, 296, 304, 319, 335, 341, 362, 376, 402, 405, 418, 455, 498, 517, 529, 537, 552, 594]}, "(0, ζ, 0)": {"ζ = 0": [0, 0, 0, 50, 59, 76, 89, 95, 98, 105, 115, 122, 129, 135, 141, 152, 156, 174, 178, 184, 199, 207, 211, 225, 234, 259, 272, 278, 288, 292, 323, 326, 332, 347, 376, 404, 425, 432, 447, 511, 523, 532, 544, 555, 586], "ζ = 1/4*": [27, 31, 46, 56, 67, 78, 87, 95, 99, 108, 116, 122, 127, 133, 139, 152, 160, 173, 185, 191, 197, 206, 213, 231, 240, 257, 276, 288, 293, 305, 316, 331, 337, 355, 373, 395, 424, 428, 451, 506, 520, 529, 541, 556, 583], "ζ = 1/2": [37, 50, 52, 58, 71, 80, 82, 86, 98, 110, 120, 122, 126, 139, 146, 152, 165, 166, 181, 186, 196, 212, 217, 233, 239, 262, 282, 286, 304, 312, 321, 335, 352, 362, 370, 389, 414, 429, 454, 499, 520, 527, 537, 554, 582]}, "(0, 0, ζ)": {"ζ = 0": [0, 0, 0, 50, 59, 75, 84, 95, 100, 105, 115, 121, 130, 135, 143, 152, 158, 176, 181, 183, 198, 210, 215, 218, 231, 240, 273, 277, 287, 295, 303, 327, 340, 350, 373, 398, 422, 426, 434, 507, 530, 537, 543, 563, 591], "ζ = 1/4*": [13, 19, 35, 48, 55, 75, 83, 95, 98, 111, 117, 123, 127, 132, 141, 149, 156, 172, 183, 188, 196, 209, 214, 221, 231, 240, 271, 278, 285, 294, 305, 327, 339, 351, 373, 398, 421, 427, 433, 507, 529, 537, 544, 564, 590], "ζ = 1/2": [20, 31, 38, 44, 58, 80, 84, 94, 100, 111, 116, 123, 128, 132, 136, 146, 157, 169, 186, 192, 193, 206, 215, 223, 231, 240, 270, 278, 285, 294, 307, 327, 339, 352, 373, 398, 420, 428, 433, 506, 528, 538, 545, 564, 590]}}, "density_of_states": {"bin_width_cm-1": 40, "percent_of_modes": [3, 10, 13, 11, 10, 7, 5, 8, 7, 5, 5, 2, 4, 7, 2, 0]}, "mean_frequency_cm-1": 253, "mean_frequency_by_element_cm-1": {"La": 138, "Bi": 106, "O": 336}, "debye_temperature_of_the_mean_frequency_K": 485, "widest_gap_cm-1": 22, "branch_groups": [{"branches": 39, "range_cm-1": [0, 455], "kinetic_energy_percent": {"O": 54, "La": 30, "Bi": 15}}, {"branches": 5, "range_cm-1": [477, 566], "kinetic_energy_percent": {"O": 96}}, {"branches": 1, "range_cm-1": [581, 604], "kinetic_energy_percent": {"O": 96}}], "zero_point_energy_meV_per_atom": 47.0, "vibrational_free_energy_meV_per_atom": {"50 K": 46, "100 K": 43, "200 K": 28, "298 K": 3, "600 K": -111, "1000 K": -321}, "vibrational_entropy_J_per_K_mol_atoms": {"50 K": 3.4, "100 K": 9.3, "200 K": 19.8, "298 K": 27.8, "600 K": 43.9, "1000 K": 56.3}, "isochoric_heat_capacity_J_per_K_mol_atoms": {"50 K": 5.7, "100 K": 11.7, "200 K": 18.5, "298 K": 21.4, "600 K": 23.9, "1000 K": 24.6}, "isochoric_specific_heat_at_298_K_J_per_g_K": 0.288, "mean_on_site_force_constant_N_per_m": {"La": 200, "Bi": 237, "O": 125}, "rms_displacement_along_one_axis_at_298_K_Å": {"La": 0.086, "Bi": 0.097, "O": 0.118}, "rms_displacement_along_one_axis_at_0_K_Å": {"La": 0.034, "Bi": 0.034, "O": 0.065}, "rms_displacement_by_axis_at_298_K_Å": {"La": {"a": 0.088, "b": 0.084, "c": 0.087}, "Bi": {"a": 0.099, "b": 0.093, "c": 0.099}, "O": {"a": 0.122, "b": 0.118, "c": 0.115}}}, "ground_state": {"method": "r²SCAN", "program": "dft", "energy_above_hull_meV_per_atom": 96, "magnetic_order": "none"}, "notes_on_the_results": {"notes": ["For the interpolation, each force constant, apart from the dipoles' part, which is summed by Ewald's method, is shared among its pair's periodic images, with weights that fall as the seventh power of their distance, and the shares are then adjusted to meet Born and Huang's conditions of rotational invariance and zero stress. That leaves the modes at the superlattice's own wavevectors as they were calculated.", "The zone's boundary is listed only where a wave doubles the cell. The softest mode there has 54% of its kinetic energy on La, 32% on Bi and 14% on O, and moves the atoms mostly along a.", "The dispersion's lines are in the reciprocal axes of the conventional cell, and run from Γ up to the wave that doubles the primitive cell. A point with * is interpolated, which is least sure for the lowest branches, and can make a real mode imaginary, or an imaginary one real. At ζ = 0 the longitudinal modes have their shift for that direction.", "The remaining notes are on the crystal's structure and ground state.", "The crystal's relaxation moved far from the starting structure.", "Without spin–orbit coupling, a wide gap in r²SCAN of an oxide of Bi is typically within about 10% of the measured edge of absorption."]}, "run_times": {"this_property": ["r²SCAN single point, 424 runs: from 11 s (15 atoms, 96 k-points) to 47 s (30 atoms, 48 k-points) on 16 vCPUs, summing to 3.5 h.", "r²SCAN DFPT permittivity and Born charges with their ground state (15 atoms, 36 k-points, further k-points of its own for the field's response): 22 s on 16 vCPUs (AMD EPYC).", "phonopy, phonon spectrum and thermal properties from given force constants (15 atoms): 7 s on 4 vCPUs (AMD EPYC).", "phonopy, phonon spectrum and thermal properties from given force constants (15 atoms): 45 s on 1 vCPU (Intel Xeon).", "phonopy, phonon density of states from given force constants (15 atoms): 16 s on 1 vCPU (Intel Xeon).", "phonopy, phonon dispersion from given force constants (15 atoms): 1 s on 1 vCPU (Intel Xeon).", "Together these used 56 vCPU-hours."]}}